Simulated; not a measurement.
{"material": "P-3m1 Zr₅Te₆(10-10) on Im-3m Ta(110)", "family": "joints between two conductors", "design": {"substrate": "Ta", "film": "Zr5Te6", "fit": 1}, "method": "One abrupt interface between two stoichiometric slabs in vacuum, at 0 K, with the film strained to the substrate. Indices are on the axes of each space group's standard setting. Each crystal was relaxed beforehand in r²SCAN+rVV10 in VASP. The learned potential PET-MAD ranked its faces and endings, and with D3 chose the arrangement, and but for magnetic metals and some other magnets set the film's thinning and inner displacements and each slab's far face, which DFT holds as they are. r²SCAN+rVV10 in our DFT code (PAW, 480 eV, dipole correction) relaxed up to 6 Å on each side of the interface, and the same atoms of each slab alone, for up to three pairs of endings. The values are those of the pair with the highest work of separation less the cost of its two cuts, which is the potential's less what the bare slabs gain in DFT.", "check_against_measurements": {"summary": "The works were compared with published values for 30 pairs. The 6 pairs of solid elements, whose values rest on estimated surface energies, were 0.27 J/m² off (root mean square), but the 24 of a metal on a carbide, nitride or boride, mostly measured as liquid drops and then raised by 28% (the median by which the solid metals' calculated surface energies exceed their liquids' measured surface tensions), were 1.3 J/m² too high on average, and their differences hardly beat predicting none (1.15 against 1.26 J/m²). The work functions of 41 faces, nearly all of elements, were 0.31 eV off, and 0.11 eV too low on average. Works between other compounds, and the distance, are unchecked. About a fifth of the library was added after this comparison: most of its magnets, ordered alloys and semimetals, every crystal of over 24 atoms, and those with Pr, Nd or a noble gas.", "properties": {"work of separation": {"bar": "missed, with an error in a change of 1.18 J/m², against a bar of 0.45 and 1.44 for predicting no change", "least_change_taken_as_resolved": "1.45 J/m²"}, "contact potential": {"bar": "missed, with an error in a change of 0.41 eV, against a bar of 0.30 and 0.82 for predicting no change", "least_change_taken_as_resolved": "0.45 eV"}}}, "warnings": ["Only those faces of Zr₅Te₆ that have small cells were tried, so it may have one of lower energy.", "Nothing tests how far the two crystals would react in time, or whether this interface could be grown. Other faces, endings or oxygen contents can give very different values."], "substrate": {"formula": "Ta", "space_group": "Im-3m", "lattice_lengths_A": [3.294, 3.294, 3.294], "face": "(110)", "cells_in_the_ending": 1, "outer_planes_before_relaxing": "Ta, Ta at 2.3 Å", "bare_work_function_eV": 4.96}, "film": {"formula": "Zr5Te6", "space_group": "P-3m1", "lattice_lengths_A": [11.77, 11.77, 7.124], "face": "(10-10)", "cells_in_the_ending": 1, "outer_planes_before_relaxing": "Te₃, Zr₂ at 0.9 Å, Zr at 1.2 Å, Zr₂ at 1.5 Å", "on_the_relaxed_bare_face": "each element's outermost atom lies at a depth of 0.0 Å for Te and 1.3 Å for Zr", "note": "The lattice lengths are the unstrained crystal's, and the bare levels the strained film's.", "bare_work_function_eV": 4.22}, "fit": "1 cell of Zr₅Te₆(10-10) on 11 of Ta(110), with [0001] along [3-3-1], in 84.4 Å² and 121 atoms; the film is strained by +2.0% and −1.3% in the plane and −0.3% along its normal", "values": {"work_of_separation_J_per_m2": 2.76, "shortest_distance_across_A": 2.69, "contact_potential_eV": -0.75}, "standard_errors": {"work_of_separation_J_per_m2": 0.06, "contact_potential_eV": 0.03}, "definitions": {"work_of_separation_J_per_m2": "The energy to part the interface into two relaxed slabs, with the film still strained.", "shortest_distance_across_A": "The shortest distance between an atom of the substrate and one of the film.", "contact_potential_eV": "The film's work function less the substrate's, on the bare faces that join.", "standard_errors": "Rough allowances for tied endings, a field in a slab, charge in r²SCAN's bands or a semimetal's gap on the k-mesh. They aren't statistical, and leave out the method's own error."}, "search": ["the learned potential PET-MAD, with D3's dispersion, relaxed 30 placings of 3 pairs of endings, and has a work of separation of 2.81 J/m² for this one", "Zr₅Te₆ ends, before relaxing and in one cell of its face, in Te₃, Zr₂ at 0.9 Å, Zr at 1.2 Å, Zr₂ at 1.5 Å"], "other_endings": ["in the same DFT with Zr₅Te₆ ending in another arrangement of the same planes, which ranks 0.08 J/m² behind: contact potential −0.73 eV and work of separation 2.65 J/m², with a bare work function of 4.23 eV for Zr₅Te₆ and Te–Ta nearest across (its joined cell's furthest atom, of Zr, moved 0.73 Å)", "in the same DFT with Zr₅Te₆ ending in Te₃, Zr₅ at 1.2 Å, Te₃ at 2.3 Å, which ranks 0.12 J/m² behind: contact potential −0.68 eV and work of separation 2.63 J/m², with a bare work function of 4.28 eV for Zr₅Te₆ and Te–Ta nearest across (its joined cell's furthest atom, of Te, moved 0.49 Å)", "another pair of endings ties with the first, in this ranking or in the potential's alone, so its values could have come first"], "bonding": "shortest distance across 2.69 Å (Te–Ta, the film's atom first); contacts within 1.17 times their covalent radii and 0.7 Å of both atoms' shortest: Te–Ta 14.2 per nm² at 2.69–3.39 Å, Zr–Ta 19.0 per nm² at 3.03–3.46 Å", "structure": {"cell_A": [[-6.656, 2.69, 0.0], [-4.755, -10.758, 0.0], [0.0, 0.0, 44.8]], "symbols": "Ta Ta Ta Ta Ta Ta Ta Ta Ta Ta Ta Ta Ta Ta Ta Ta Ta Ta Ta Ta Ta Ta Ta Ta Ta Ta Ta Ta Ta Ta Ta Ta Ta Ta Ta Ta Ta Ta Ta Ta Ta Ta Ta Ta Ta Ta Ta Ta Ta Ta Ta Ta Ta Ta Ta Te Te Te Zr Zr Zr Zr Zr Te Te Te Te Te Te Zr Zr Zr Zr Zr Te Te Te Te Te Te Zr Zr Zr Zr Zr Te Te Te Te Te Te Zr Zr Zr Zr Zr Te Te Te Te Te Te Zr Zr Zr Zr Zr Te Te Te Te Te Te Zr Zr Zr Zr Zr Te Te Te", "substrate_atoms": 55, "positions_from_the_learned_potential_A": [[-8.56, -8.07, 7.23], [-7.61, -6.72, 9.44], [-8.56, -8.07, 11.8], [-7.58, -6.7, 14.07], [-8.52, -8.02, 16.25], [-9.51, -5.38, 7.23], [-8.56, -4.04, 9.44], [-9.51, -5.38, 11.8], [-8.57, -4.02, 14.09], [-9.6, -5.46, 16.2], [-5.7, -8.07, 7.23], [-4.75, -6.72, 9.44], [-5.71, -8.07, 11.8], [-4.73, -6.69, 14.15], [-5.73, -8.07, 16.42], [-6.66, -5.38, 7.23], [-5.71, -4.04, 9.44], [-6.66, -5.38, 11.8], [-5.69, -4.01, 14.2], [-6.65, -5.4, 16.43], [-7.61, -2.69, 7.23], [-6.66, -1.35, 9.44], [-7.61, -2.69, 11.8], [-6.65, -1.35, 14.14], [-7.65, -2.74, 16.39], [-3.8, -5.38, 7.23], [-2.85, -4.04, 9.44], [-3.8, -5.38, 11.8], [-2.84, -4.03, 14.23], [-3.86, -5.42, 16.61], [-4.75, -2.69, 7.23], [-3.8, -1.35, 9.44], [-4.75, -2.69, 11.8], [-3.79, -1.36, 14.24], [-4.7, -2.69, 16.57], [-5.7, -0.0, 7.23], [-4.75, 1.34, 9.44], [-5.71, 0.0, 11.8], [-4.73, 1.33, 14.08], [-5.61, 0.08, 16.34], [-1.9, -2.69, 7.23], [-0.95, -1.35, 9.44], [-1.9, -2.69, 11.8], [-0.96, -1.36, 14.19], [-1.88, -2.7, 16.55], [-2.85, -0.0, 7.23], [-6.66, -9.41, 9.44], [-2.85, 0.0, 11.8], [-6.68, -9.45, 14.15], [-2.76, 0.01, 16.57], [-6.66, 2.69, 7.23], [-10.46, -6.72, 9.44], [-0.0, 0.0, 11.8], [-10.51, -6.76, 14.05], [-4.79, -10.73, 16.45], [-2.91, -0.65, 37.45], [-4.24, -4.32, 37.46], [-5.93, -7.89, 37.57], [-6.6, -5.49, 35.96], [-8.1, -8.78, 36.03], [-5.18, -2.16, 36.01], [-5.31, -10.4, 36.01], [-1.94, -2.89, 35.89], [-9.41, -6.33, 35.31], [-7.88, -2.94, 35.31], [-5.89, 0.61, 35.23], [-4.76, -6.22, 33.99], [-6.77, -9.71, 33.75], [-3.61, -2.33, 33.72], [-6.07, -3.81, 33.18], [-7.46, -7.0, 33.21], [-0.94, -1.45, 32.82], [-2.51, -4.77, 32.61], [-4.26, -8.73, 32.55], [-6.51, -1.24, 31.73], [-9.71, -8.52, 31.76], [-8.38, -4.77, 31.68], [-2.74, -0.71, 30.63], [-4.6, -4.24, 30.57], [-6.17, -7.72, 30.54], [-1.92, -3.37, 29.76], [-4.94, -10.22, 29.79], [-3.52, -6.74, 29.46], [-5.09, -1.67, 29.1], [-8.44, -9.24, 29.07], [-9.2, -6.55, 28.33], [-7.59, -3.04, 28.37], [-6.3, 0.72, 28.24], [-5.4, -6.0, 27.26], [-6.42, -9.87, 27.15], [-3.22, -2.56, 27.16], [-4.37, -0.05, 26.07], [-5.78, -3.25, 26.09], [-7.72, -7.62, 26.04], [-2.79, -5.32, 26.14], [-4.06, -8.24, 26.01], [-7.08, -1.0, 24.99], [-10.28, -8.31, 24.98], [-8.11, -4.86, 24.88], [-2.43, -0.83, 23.9], [-4.28, -4.31, 23.81], [-5.9, -7.82, 23.78], [-8.39, -9.15, 22.97], [-5.07, -1.66, 23.03], [-3.33, -6.86, 22.84], [-4.86, -10.16, 22.5], [-1.92, -3.34, 22.41], [-9.02, -6.6, 21.42], [-7.43, -3.12, 21.6], [-6.07, 0.63, 21.61], [-4.82, -6.28, 20.39], [-6.78, -9.69, 20.41], [-3.71, -2.18, 20.45], [-4.3, -8.96, 18.99], [-2.55, -4.51, 19.34], [-1.08, -1.41, 19.23], [-7.24, -7.14, 18.91], [-5.84, -3.95, 19.12], [-6.52, -1.26, 18.49], [-4.87, 1.78, 18.56], [-8.58, -4.5, 18.49]], "relaxed_positions_A": [[-8.56, -8.07, 7.23], [-7.61, -6.72, 9.44], [-8.56, -8.07, 11.8], [-7.57, -6.7, 14.04], [-8.53, -7.99, 16.23], [-9.51, -5.38, 7.23], [-8.56, -4.04, 9.44], [-9.51, -5.38, 11.8], [-8.57, -4.0, 14.05], [-9.61, -5.47, 16.18], [-5.7, -8.07, 7.23], [-4.75, -6.72, 9.44], [-5.71, -8.07, 11.8], [-4.75, -6.69, 14.11], [-5.74, -8.08, 16.42], [-6.66, -5.38, 7.23], [-5.71, -4.04, 9.44], [-6.66, -5.38, 11.8], [-5.68, -4.02, 14.16], [-6.67, -5.39, 16.41], [-7.61, -2.69, 7.23], [-6.66, -1.35, 9.44], [-7.61, -2.69, 11.8], [-6.65, -1.35, 14.09], [-7.66, -2.73, 16.38], [-3.8, -5.38, 7.23], [-2.85, -4.04, 9.44], [-3.8, -5.38, 11.8], [-2.85, -4.03, 14.18], [-3.88, -5.4, 16.57], [-4.75, -2.69, 7.23], [-3.8, -1.35, 9.44], [-4.75, -2.69, 11.8], [-3.8, -1.38, 14.18], [-4.71, -2.71, 16.53], [-5.7, -0.0, 7.23], [-4.75, 1.34, 9.44], [-5.71, 0.0, 11.8], [-4.74, 1.33, 14.05], [-5.64, 0.09, 16.33], [-1.9, -2.69, 7.23], [-0.95, -1.35, 9.44], [-1.9, -2.69, 11.8], [-0.98, -1.36, 14.14], [-1.88, -2.7, 16.53], [-2.85, -0.0, 7.23], [-6.66, -9.41, 9.44], [-2.85, 0.0, 11.8], [-6.68, -9.44, 14.09], [-2.78, 0.01, 16.49], [-6.66, 2.69, 7.23], [-10.46, -6.72, 9.44], [0.0, 0.0, 11.8], [-10.52, -6.75, 14.02], [-4.81, -10.74, 16.43], [-2.94, -0.61, 37.52], [-4.27, -4.28, 37.53], [-5.96, -7.85, 37.63], [-6.62, -5.44, 36.03], [-8.12, -8.74, 36.1], [-5.21, -2.12, 36.07], [-5.33, -10.36, 36.08], [-1.97, -2.85, 35.96], [-9.43, -6.29, 35.38], [-7.9, -2.9, 35.38], [-5.92, 0.65, 35.3], [-4.78, -6.17, 34.06], [-6.8, -9.67, 33.82], [-3.63, -2.29, 33.79], [-6.1, -3.76, 33.25], [-7.49, -6.96, 33.28], [-0.96, -1.41, 32.88], [-2.53, -4.73, 32.67], [-4.29, -8.69, 32.62], [-6.54, -1.2, 31.8], [-9.73, -8.48, 31.83], [-8.41, -4.73, 31.74], [-2.76, -0.67, 30.69], [-4.63, -4.2, 30.64], [-6.19, -7.68, 30.61], [-1.95, -3.33, 29.83], [-4.97, -10.18, 29.86], [-3.55, -6.7, 29.52], [-5.11, -1.63, 29.17], [-8.46, -9.2, 29.14], [-9.23, -6.51, 28.4], [-7.61, -3.0, 28.43], [-6.33, 0.76, 28.31], [-5.42, -5.96, 27.33], [-6.45, -9.83, 27.22], [-3.25, -2.52, 27.23], [-4.4, -0.01, 26.14], [-5.8, -3.21, 26.16], [-7.75, -7.58, 26.11], [-2.81, -5.28, 26.21], [-4.08, -8.2, 26.08], [-7.1, -0.96, 25.06], [-10.3, -8.27, 25.05], [-8.13, -4.82, 24.95], [-2.46, -0.79, 23.97], [-4.3, -4.27, 23.88], [-5.93, -7.78, 23.84], [-8.44, -9.15, 23.05], [-5.08, -1.59, 23.12], [-3.33, -6.8, 22.88], [-4.86, -10.1, 22.59], [-1.95, -3.33, 22.5], [-9.05, -6.57, 21.45], [-7.45, -3.07, 21.6], [-6.12, 0.67, 21.64], [-4.8, -6.27, 20.39], [-6.75, -9.66, 20.46], [-3.72, -2.19, 20.49], [-4.31, -8.97, 18.95], [-2.52, -4.48, 19.29], [-1.11, -1.4, 19.17], [-7.21, -7.13, 18.89], [-5.84, -3.98, 19.05], [-6.51, -1.27, 18.5], [-4.84, 1.76, 18.54], [-8.59, -4.5, 18.48]], "largest_force_eV_per_A": 0.036}, "run_times": ["structure search with the learned potential PET-MAD and D3 (121 atoms): 229 s on 16 vCPUs (AMD EPYC).", "r²SCAN+rVV10 relaxation of a slab in our DFT code, 7 runs (55 to 121 atoms): 70 to 383 s each on 16 vCPUs (Intel Xeon).", "r²SCAN+rVV10 single point of a slab in our DFT code, 3 runs (121 atoms): 198 to 386 s each on 60 vCPUs (Intel Xeon).", "r²SCAN+rVV10 single point of a slab in our DFT code, 4 runs (55 to 66 atoms): 147 to 209 s each on 16 vCPUs (Intel Xeon)."]}